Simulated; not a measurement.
{"formula": "Zr3PdPt2Al3", "space_group": "P-62m", "property": "relaxed structure and formation energy", "method": {"name": "r²SCAN", "program": "dft", "known_error": "On alloys and other crystals with few anions or none in our tests, it missed measured formation enthalpies by 0.05 eV per atom and volumes by 1.5% on average. Its competing phases and elements may have used any of our builds. Put on one zero, their energies agreed within 0.13 meV per atom in nine of ten, but about one magnetic run in fifty ended in another state."}, "notes": ["A learned potential took the relaxation's first steps, and DFT finished it. No distortion of lower symmetry was looked for, except any that an order of spins or orbitals brings, so the crystal may be unstable against one.", "The values with spin–orbit coupling rest on a further run, with no atom moved. All the others leave it out.", "The hull is built from a list of measured and predicted phases of these elements, in the same method. Most of those were relaxed by a learned potential and then loosely by DFT, which in a few left the potential's cell as it was.", "In our tests the cohesive energies of 22 transition metals missed by 0.4 eV per atom on average, and a compound carries its elements' errors in proportion.", "The states at the Fermi level are averaged over about 0.1 eV.", "The formation energy is relative to ω-Zr (lower in r²SCAN than its usual form), fcc Pd (ferromagnetic in r²SCAN, unlike the real metal; the moments lower that metal by about 10 meV per Pd atom), fcc Pt and fcc Al.", "Our list of phases has no other structure of this formula, so none was compared."], "values": {"formation_energy_eV_per_atom": -1.03, "energy_above_hull_meV_per_atom": 0, "cohesive_energy_eV_per_atom": 5.84, "band_gap_eV": 0.0, "states_at_fermi_level_per_eV_per_atom": 0.25, "unenhanced_sommerfeld_coefficient_mJ_per_K2_per_mol_of_atoms": 0.6, "density_g_per_cm3": 8.86, "volume_Å3_per_atom": 17.72, "magnetic_order": "none", "formation_energy_with_spin_orbit_eV_per_atom": -1.032, "band_gap_with_spin_orbit_eV": 0.0, "states_at_fermi_level_with_spin_orbit_per_eV_per_atom": 0.26, "dimensions_of_bonding": 3, "is_polar": false, "nearest_neighbours_Å": {"Pd–Al": 2.57, "Pt–Al": 2.7, "Zr–Pt": 2.82}, "neighbours": {"Zr": "4 Pt at 2.82 Å, 1 Pd at 2.90 Å, 6 Al (2 at 3.02 and 4 at 3.12 Å) and 6 Zr (2 at 3.61 and 4 at 3.75 Å)", "Pd": "6 Al at 2.57 Å and 3 Zr at 2.90 Å", "Pt": "3 Al at 2.70 Å and 6 Zr at 2.82 Å", "Al": "2 Pd at 2.57 Å, 2 Pt at 2.70 Å, 6 Zr (2 at 3.02 and 4 at 3.12 Å) and 2 Al at 3.16 Å"}, "shortest_distances_of_other_pairs_Å": {"Pd–Pd": 3.61, "Pt–Pt": 3.61}, "lowest_mixture_of_other_formulas": [{"formula": "ZrPtAl", "space_group": "P-62c", "share_of_atoms": 0.667, "formation_energy_eV_per_atom": -1.139, "structure_is_from": "the Materials Project"}, {"formula": "ZrPdAl", "space_group": "P-62c", "share_of_atoms": 0.333, "formation_energy_eV_per_atom": -0.801, "structure_is_by_analogy": true}], "energy_above_that_mixture_meV_per_atom": -4}, "structure": {"cell": {"a": 7.14, "c": 3.613}, "sites": [["Zr", "3f", 0.406, 0, 0], ["Pd", "1a", 0, 0, 0], ["Pt", "2d", "1/3", "2/3", 0.5], ["Al", "3g", 0.7447, 0, 0.5]], "relaxed_in": "r²SCAN", "before_relaxation": {"source": "a calculated one from the Open Quantum Materials Database", "space_group": "P-62m", "cell": {"a": 7.19, "c": 3.612}, "sites": [["Zr", "3f", 0.4043, 0, 0], ["Pd", "1a", 0, 0, 0], ["Pt", "2d", "1/3", "2/3", 0.5], ["Al", "3g", 0.7421, 0, 0.5]]}}, "notes_on_the_results": {"notes": ["The relaxed crystal is itself among the listed phases, one from OQMD.", "No lower state came from starting with parallel spins."]}, "run_times": {"relaxation_and_ground_state": ["The learned potential PET-MAD, first guess at the structure, which DFT may not use (9 atoms): 20 s on 4 vCPUs (AMD EPYC).", "r²SCAN single point, 5 runs (9 atoms): from 9 s (250 k-points, light settings) to 21 s (686 k-points) on 4 vCPUs (AMD EPYC), summing to 79 s.", "r²SCAN relaxation (9 atoms, 297 k-points, 5 steps): 22 s on 4 vCPUs (AMD EPYC).", "r²SCAN single point with band energies (9 atoms, 396 k-points, bands at 132 k-points): 10 s on 16 vCPUs (AMD EPYC).", "r²SCAN single point with density of states (9 atoms, 128 k-points, 1,024-point k-mesh for the density of states): 20 s on 4 vCPUs (AMD EPYC).", "r²SCAN+SOC single point with density of states (9 atoms, 128 k-points, 1,024-point k-mesh for the density of states): 18 s on 16 vCPUs (AMD EPYC).", "Together these used 17 vCPU-minutes."]}}